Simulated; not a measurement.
{"property": "capture of carriers at a defect's level", "host": "monoclinic HfO₂", "formula": "HfO2", "space_group": "P2_1/c", "defect": "C on a site of O next to Mg on a site of Hf", "symbol": "C_O–Mg_Hf", "level": "(+3/+2)", "lies_on": "site 2 of O's 2 kinds (3 Hf at a mean 2.08 Å in the crystal)", "method": "Every value is calculated by DFT, and not measured, in our plane-wave PAW DFT code. Each is under its method's name: the screened hybrid HSE06; DD-r²SCAN, which is r²SCAN with a share of 1/ε∞ = 0.22 of unscreened exact exchange; the middle-range hybrid HISS; or plain r²SCAN, whose gap is too narrow. The cell has 144 sites, on r²SCAN's lattice, with one mean-value k-point and smooth cutoffs centred on 510 eV (HSE06 and HISS) and 540 eV (DD-r²SCAN and r²SCAN). Each charge's start came from a search of many sites, shapes and spins in r²SCAN and HSE06, on an earlier build. HSE06 relaxed those starts. To find two states that a downhill path joins, one charge's structure is then given the other charge and relaxed. Each method relaxed both states at those spins, and followed each along the line through the minima, with closed shells kept unpolarised. Lower electronic states were searched for at both minima's structures, and not at the other points. The points take a looser SCF tolerance than the default, which moved a test's energy by under 0.2 meV. Where the carrier leaves its orbital on the defect, the difference of the two curves is extended as a straight line. Levels have Kumagai and Oba's correction (Phys. Rev. B 89, 195205), and count from that method's own band edges. The ions beyond the cell are added, as a second vibration that a point charge displaces, to the relaxation energies, Huang–Rhys factors, light, barriers and cross-sections. Cross-sections follow Alkauskas, Yan and Van de Walle (Phys. Rev. B 90, 075202), on each method's anharmonic curves. All take HSE06's electron–phonon coupling with the bands within 26 meV of the edge, uncorrected for the cell's charge, and a point charge's Sommerfeld factor at HSE06's harmonic mean mass. That analysis is by our own code. There is no spin–orbit coupling, dispersion term, vibrational entropy or narrowing of the gap by vibrations.", "lab_check": {"result": "This kind missed most of the marks that were set before it was compared with measurements. Only its levels passed. The figures are HSE06's, mostly for Si, Ge and GaN, and no gate oxide or silicon nitride was checked.", "levels": "Passed in HSE06 and DD-r²SCAN, and missed in the other two. 55 of 57 were found, and missed by 0.13 eV on average (10% of the gap), and by up to 0.67. DD-r²SCAN's missed by 0.13, HISS's by 0.18 and r²SCAN's by 0.28. Differences within a host missed by 0.14 eV, which is 90% of their mean size, though those over 0.2 eV had the right sign in 93% of pairs. The only three in oxides (Ga₂O₃ and ZnO) were all about 0.4 eV too shallow (34 to 71% of their depth). HSE06's gaps of GaN and AlN are 8% too narrow, and the other hybrids' 5 to 16% too wide. Oxides' gaps may be further off.", "relaxation_energies": "Missed. 20 were too large by 0.17 eV on average (53% of the measured mean), as an offset and not a factor, and the other hybrids' were larger still. In GaN about 0.07 eV of that comes from how the measured ones are defined. Changes within a host were good to 28%, and those over 0.1 eV had the right sign in 96% of pairs. Ten phonon energies were 37% too low, largely as they leave out the ions beyond the cell.", "light": "Missed. All 16 energies were too low, by 0.45 eV on average (17%; DD-r²SCAN's missed by 12% and HISS's by 11%) and by up to 1.3 in ZnO, though changes over 0.2 eV within a host all had the right sign. Ten widths in GaN were within 11% on average, but their order was unreliable.", "cross_sections": "Missed badly. 30 of 44 got a value. The 16 that release under three times their relaxation energy were off by a median factor of 10, and by up to 10⁵. The other 14 were off by a median factor of about 6,000, and by up to 10¹⁰ or more, nearly all too low, as were all 7 at attractive centres.", "barriers": "Missed. The cross-sections' own had a value for only 11, which missed by 0.02 eV on average, or as much as their size. Of the 16 classical barriers on the curves, 8 were under 0.1 eV, and the rest were 0.12 to 2.3 eV. So a high barrier or a small cross-section here doesn't show that the real capture is slow."}, "known_error": "A random sample, of 69 levels of 25 defects, was repeated in HSE06 in a cell about twice as large, at one k-point. In gaps over 2 eV the levels moved by 0.3% of the gap on average, the relaxation energies by 1.5% of their mean and the barriers by 5% of theirs. In narrower gaps those were 1.3%, 7% and 27%, the last mostly in a few cases. Cross-sections typically moved under twofold, but at worst by over 10⁵ (in Ge). By the later, fuller set of those repeats, about one in nine distances between the minima, and one in seven Huang–Rhys factors, moved by 10% or more. Searching 26 crossings in all coordinates changed their barriers by about 20% of their mean, and lowered 5 by over 0.1 eV. In a small cell, VASP's HSE06 repeated 172 sums of the two relaxation energies to 0.3% of their mean in the wider gaps, and to 0.5% in the narrower. In one more it ended in another electronic state, and was 55% higher. A barrier that rests on an extended curve is rough. Searching 61 defects again, with three times the random moves, found a lower state at 7 of their 183 stable charges (4%).", "definitions": "Q is the mass-weighted distance along the straight line from the higher charge's minimum (x = 0) to the lower's (x = 1). A charge's relaxation energy is its energy at the other's structure above its own minimum. Its phonon energy is from the cell's curvature along Q about that minimum, and its Huang–Rhys factor counts the phonons in its relaxation. A barrier on the curves is the least classical energy at which the two states meet, with the carrier at its band's edge. Tunnelling or a crossing off the line can make a real activation energy far lower, and a repulsive centre's field adds to it. Marcus's is (released − λ)²/4λ, for the mean relaxation energy λ, where the two are within twofold. A capture is inverted if it releases more than the final charge's relaxation energy. Light's energies are vertical ones, between the level and that band's edge. They're given where they lie in the gap and both charges keep the carrier on the defect, and don't show that it glows. A width is at half height, for a Gaussian. It takes one vibration along the line for all those in the cell, and so is narrower than they would give wherever soft and stiff ones both take part. A cross-section is for direct capture by many phonons alone, into one final structure, and is the coefficient over √(3kT/m), with the density-of-states mass. It leaves out capture through excited or hydrogen-like states, other vibrations, Auger capture and light, so a real one can be far larger. The carrier is taken to be in its band, though many oxides trap holes by themselves. A host's atom between the sites, with an empty site beside it, has sometimes just swung aside by about 1 Å, with its bonds whole. A small v is a vacancy.", "notes_with_values_in_HSE06_unless_they_name_another_method": ["In this host HSE06 traps a hole with no defect, about 0.11 eV from its band's edge. So a defect binds one only by as much as its level is deeper than that.", "Some of these results are doubtful; see the notes after them."], "band_gap_eV": {"HSE06": 5.72, "DD-r²SCAN": 6.58, "HISS": 6.58, "r²SCAN": 4.59}, "level_above_valence_band_eV": {"HSE06": 1.8, "DD-r²SCAN": 2.22, "HISS": 2.38, "r²SCAN": 0.95}, "distance_between_the_minima_u½Å": {"HSE06": 5.64, "DD-r²SCAN": 5.62, "HISS": 5.74, "r²SCAN": 5.3}, "longest_move_of_an_atom_Å": {"HSE06": 0.56, "DD-r²SCAN": 0.56, "HISS": 0.57, "r²SCAN": 0.54}, "part_of_each_relaxation_energy_from_ions_beyond_the_cell_eV": 0.28, "states": [{"charge": 3, "net_spin_μB": 1, "structure_in_HSE06": "One Mg lies 0.45 Å from a 7-fold site of Hf, with 6 O at 1.96 to 2.31 Å and 1 C at 2.43 Å. One C lies between the sites, with 3 O at 1.31 to 1.39 Å, 2 Hf at 2.41 to 2.63 Å and 1 Mg at 2.43 Å. A 3-fold site of O is empty, 2.45 Å from the Mg and 1.86 Å from the C. Those two atoms are 2.43 Å apart.", "relaxation_is_a_rough_one_from_an_extended_curve_in": "r²SCAN", "relaxation_energy_eV": {"HSE06": 2.22, "DD-r²SCAN": 2.28, "HISS": 2.52, "r²SCAN": 1.85}, "phonon_energy_meV": {"HSE06": 56, "DD-r²SCAN": 56, "HISS": 59, "r²SCAN": 53}, "Huang_Rhys_factor": {"HSE06": 38.0, "DD-r²SCAN": 39.0, "HISS": 42.0, "r²SCAN": 33.0}}, {"charge": 2, "net_spin_μB": 0, "structure_in_HSE06": "One Mg lies 0.63 Å from a 7-fold site of Hf, with 6 O at 1.92 to 2.44 Å and 1 C at 2.30 Å. One C lies between the sites, with 2 O at 1.28 to 1.30 Å, 2 Hf at 2.29 to 2.83 Å and 1 Mg at 2.30 Å. A 3-fold site of O is empty, 2.58 Å from the Mg and 1.36 Å from the C. Those two atoms are 2.30 Å apart. Of the host's other atoms, these have drawn apart: Hf–O from 2.04 to 2.71 Å.", "relaxation_energy_eV": {"HSE06": 2.3, "DD-r²SCAN": 2.42, "HISS": 2.45, "r²SCAN": 2.28}, "phonon_energy_meV": {"HSE06": 33, "DD-r²SCAN": 34, "HISS": 34, "r²SCAN": 34}, "Huang_Rhys_factor": {"HSE06": 64.0, "DD-r²SCAN": 66.0, "HISS": 67.0, "r²SCAN": 62.0}}], "electron_capture": {"reaction": "C_O–Mg_Hf(+3) + e⁻ → C_O–Mg_Hf(+2)", "centre": "attractive", "energy_released_eV": {"HSE06": 3.92, "DD-r²SCAN": 4.36, "HISS": 4.2, "r²SCAN": 3.63}, "Marcus's_barrier_eV": {"HSE06": 0.3, "DD-r²SCAN": 0.43, "HISS": 0.3, "r²SCAN": 0.3}, "emitted_light_eV": {"HSE06": 1.62, "DD-r²SCAN": 1.94, "HISS": 1.75, "r²SCAN": 1.35}, "its_width_at_0_K_eV": {"HSE06": 0.46, "DD-r²SCAN": 0.47, "HISS": 0.47, "r²SCAN": 0.46}, "doubts_on_the_cross_section": "An attractive centre often captures much faster through its hydrogen-like states.", "direct_multiphonon_cross_section_at_300_K_cm²": {"HSE06": 8.4e-23, "DD-r²SCAN": "under 1e-24", "HISS": 1.2e-23, "r²SCAN": 8.4e-21}, "in_HSE06": {"coupling_eV_per_u½Å": 0.0019, "coupling_taken_at": "C_O–Mg_Hf(+2)", "Sommerfeld_factor_at_300_K": 31.0, "coefficient_at_300_K_cm³_per_s": 7.8e-16, "cross_section_cm²": {"150 K": 6.6e-23, "450 K": 2.4e-22}, "its_activation_energy_near_300_K_eV": 0.04}}, "hole_capture": {"reaction": "C_O–Mg_Hf(+2) + h⁺ → C_O–Mg_Hf(+3)", "centre": "repulsive", "energy_released_eV": {"HSE06": 1.8, "DD-r²SCAN": 2.22, "HISS": 2.38, "r²SCAN": 0.95}, "barrier_on_the_curves_eV": {"HSE06": 0.05, "DD-r²SCAN": 0.0, "HISS": 0.01}, "Marcus's_barrier_eV": {"HSE06": 0.02, "DD-r²SCAN": 0.0, "HISS": 0.0, "r²SCAN": 0.15}, "absorbed_light_that_frees_the_carrier_eV": {"HSE06": 4.1, "DD-r²SCAN": 4.64, "HISS": 4.82, "r²SCAN": 3.23}, "doubts_on_the_cross_section": "With the coupling at C_O–Mg_Hf(+2) instead, HSE06 gives 3e-23 cm². A point charge overstates the repulsion of so heavy or weakly screened a carrier.", "direct_multiphonon_cross_section_at_300_K_cm²": {"HSE06": 2.2e-21, "DD-r²SCAN": 1.2e-20, "HISS": 1e-20, "r²SCAN": 1.8e-24}, "its_range_among_the_hybrids_in_decades": 0.7, "in_HSE06": {"coupling_eV_per_u½Å": 0.0036, "coupling_taken_at": "C_O–Mg_Hf(+3)", "Sommerfeld_factor_at_300_K": 6.9e-06, "coefficient_at_300_K_cm³_per_s": 1.5e-14, "cross_section_cm²": {"150 K": 4.2e-23, "450 K": 1.5e-20}, "its_activation_energy_near_300_K_eV": 0.13}}, "agreement_between_methods": {"the_level_lies": {"in the gap's lower half": "HSE06, DD-r²SCAN, HISS and r²SCAN"}, "the_lower_barrier_on_the_curves_is": {"the hole's": "HSE06, DD-r²SCAN, HISS and r²SCAN"}, "the_electron's_capture_is": {"inverted": "HSE06, DD-r²SCAN, HISS and r²SCAN"}, "the_hole's_capture_is": {"not inverted": "HSE06, DD-r²SCAN, HISS and r²SCAN"}, "range_of_λ_among_the_hybrids_as_percent_of_its_mean": 10}, "atoms_in_HSE06": {"orbital_that_takes_the_carrier": "By Löwdin's projections at x = 0.4 and one k-point, which can make like atoms differ, it has 37% on C1 (mostly p), 12% on O2 (mostly p), 12% on Hf2 (mostly d), 10% on O1 (mostly p) and 9% on O3 (mostly p), and 2% on the half of the atoms that is furthest from the defect.", "bonds_and_near_distances_that_change_most_Å_from_+3_to_+2": ["O3–C1 1.385 → 2.307", "O3–Hf6 2.851 → 2.224", "O3–Hf4 2.401 → 2.155", "Hf5–O2 2.469 → 2.709", "Hf3–C1 2.634 → 2.827", "O10–Hf7 2.206 → 2.051"], "columns": "atom | place at x = 0, in Å from the defect's middle | move to x = 1, in Å | moments at x = 0 and 1, in μB | Bader charges likewise", "nearest_atoms": ["Mg1 | -1.13 0.52 -0.85 | -0.18 0.02 -0.03 | 0.01 0.00 | 1.76 1.75", "C1 | 1.12 -0.23 -0.32 | -0.48 -0.09 0.28 | 0.36 0.00 | 1.65 1.11", "O1 | 0.54 -1.04 -1.16 | -0.11 -0.13 0.18 | 0.12 0.00 | -1.34 -1.36", "O2 | 0.91 1.08 -0.43 | -0.13 -0.17 0.01 | 0.14 0.00 | -1.31 -1.33", "O3 | 2.41 -0.59 0.04 | 0.47 -0.21 0.21 | 0.10 0.00 | -1.31 -1.38", "O4 | -1.46 1.89 -2.21 | -0.03 0.01 -0.02 | 0.00 0.00 | -1.44 -1.45", "O5 | -2.10 -0.77 0.37 | -0.09 0.00 -0.01 | 0.01 0.00 | -1.47 -1.47", "O6 | -1.85 1.95 0.47 | -0.03 0.01 0.00 | 0.00 0.00 | -1.43 -1.44", "O7 | -1.84 -0.72 -2.38 | 0.00 0.00 -0.01 | 0.00 0.00 | -1.44 -1.45", "Hf1 | -1.29 -1.93 1.93 | 0.03 0.03 -0.02 | 0.03 0.00 | 2.75 2.75", "Hf2 | 1.89 0.93 1.65 | -0.04 -0.12 -0.09 | 0.11 0.00 | 2.66 2.69", "O8 | -0.31 -0.94 3.51 | 0.00 -0.02 0.02 | 0.01 0.00 | -1.38 -1.38", "Hf3 | 2.26 -2.41 -1.26 | 0.04 0.07 0.12 | 0.01 0.00 | 2.74 2.76", "O9 | 0.56 -2.79 2.06 | -0.01 -0.04 0.03 | 0.01 0.00 | -1.37 -1.37", "Hf4 | 4.44 0.37 -0.81 | -0.03 -0.03 0.07 | 0.01 0.00 | 2.76 2.77", "Hf5 | 2.21 3.02 -1.22 | 0.03 0.02 -0.03 | 0.02 0.00 | 2.78 2.77", "O10 | 4.91 -0.30 1.09 | 0.21 0.03 0.07 | 0.00 0.00 | -1.38 -1.36", "Hf6 | 4.03 -1.89 1.99 | -0.04 0.07 -0.10 | 0.00 0.00 | 2.77 2.78", "Hf7 | 6.82 0.77 1.43 | 0.04 0.02 0.00 | 0.00 0.00 | 2.79 2.78"]}, "curves_in_HSE06": {"columns": "x | Q in u½Å | the cell's energy in eV above its own minimum, of C_O–Mg_Hf(+3) | of C_O–Mg_Hf(+2). Brackets mark a point that the curve leaves out, as one charge's electrons are changing their state there or before it, and a dash one that wasn't obtained.", "points": ["-0.35 | -1.96 | 2.661 | 5.739", "-0.28 | -1.56 | 1.441 | 4.330", "-0.20 | -1.11 | 0.609 | 3.267", "-0.17 | -0.94 | 0.410 | 2.977", "0.00 | 0.00 | 0.000 | 2.014", "0.20 | 1.13 | 0.260 | 1.513", "0.40 | 2.25 | 0.677 | 1.061", "0.60 | 3.38 | 1.063 | 0.555", "0.80 | 4.51 | 1.462 | 0.155", "1.00 | 5.64 | 1.934 | 0.000", "1.19 | 6.73 | (2.393) | 0.172", "1.36 | 7.66 | – | 0.624", "1.52 | 8.59 | – | 1.431", "1.69 | 9.50 | – | 2.641"]}, "host_crystal": {"primitive_cell_Å": ["5.1136 0.0000 -0.0068", "0.0000 5.1816 0.0000", "-0.8647 0.0000 5.2237"], "supercell_matrix": [[-1, 2, -1], [1, 2, 1], [2, -1, -1]], "nearest_image_Å": 12.4, "means_over_directions_in_r²SCAN": {"optical_permittivity": 4.55, "static_permittivity": 17.6, "mean_longitudinal_optical_phonon_meV": 83}, "masses_of_one_band_and_valley_in_HSE06": {"electron": {"density_of_states": 1.6, "harmonic_mean": 1.3}, "hole": {"density_of_states": 3.1, "harmonic_mean": 2.7}}}, "notes_on_the_results": {"notes_with_values_in_HSE06_unless_they_name_another_method": ["In C_O–Mg_Hf(+3), C has left its site.", "C_O–Mg_Hf(+3) is never the lowest charge (a negative U), by at least 0.97 eV: +4 and +2 are equal at 2.44 eV from the valence band's edge.", "This C_O–Mg_Hf(+2) lies 0.34 eV above the lowest that was found at that charge, and so is metastable. The level between the two charges' lowest states is at 1.47 eV from the valence band's edge.", "In C_O–Mg_Hf(+2), C has left its site."]}, "run_times": ["HSE06 relaxation and search for lower electronic states in our DFT code, 4 runs (144 atoms): 34 to 45 s each on one H100.", "HSE06 in our DFT code: both charges' relaxations, the points of both curves, and the searches for lower electronic states (144 atoms): 233 s on one H100.", "HSE06 relaxation of the perfect supercell, and band edges in the primitive cell, in our DFT code (144 atoms): 19 s on one H200.", "HSE06 electron–phonon couplings with the band edges in our DFT code (144 atoms): 160 s on one H100.", "DD-r²SCAN in our DFT code: both charges' relaxations, the points of both curves, and the searches for lower electronic states (144 atoms): 297 s on one H100.", "DD-r²SCAN relaxation of the perfect supercell, and band edges in the primitive cell, in our DFT code (144 atoms): 17 s on one H200.", "HISS in our DFT code: both charges' relaxations, the points of both curves, and the searches for lower electronic states (144 atoms): 298 s on one H100.", "HISS relaxation of the perfect supercell, and band edges in the primitive cell, in our DFT code (144 atoms): 49 s on one H200.", "r²SCAN in our DFT code: both charges' relaxations, the points of both curves, and the searches for lower electronic states (144 atoms): 1,595 s on 32 vCPUs (AMD EPYC 9755).", "r²SCAN relaxation of the perfect supercell, and band edges in the primitive cell, in our DFT code (144 atoms): 20 s on 32 vCPUs (AMD EPYC)."]}